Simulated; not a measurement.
{"conductor": "ScAl (CsCl type)", "space_group": "Pm-3m (221)", "shape": "a free-standing wire along [100]", "atoms_in_the_bare_cut's_repeat": "Al2Sc", "nominal_diameter_nm_at_r²SCAN's_lattice": 0.47, "series": ["The wires of ScAl (CsCl type) along [100]"], "about": "The ballistic conductance counts the channels that are open along the current, with the atoms at rest. It's the most that this perfect periodic structure could pass, with ideal contacts, and isn't a resistivity: a real line conducts far less once it's longer than a mean free path, and roughness can scatter its surface's states most.", "method": "Plane-wave PAW DFT in VASP, in r²SCAN, PBEsol and RPBE, at 450 eV, with the datasets Al and Sc_sv, about 11 Å of vacuum and no dipole correction. The structure is r²SCAN's, and in PBEsol and RPBE it's scaled evenly to that method's own bulk volume, without being relaxed again. The self-consistent run, which gives the work function, has a Gaussian smearing of 0.06 eV, and k-points that span 60 Å or more. In its fixed potential we took the bands and their slopes at 91 k-points in r²SCAN, on a mesh that is 7 times as fine near the Fermi level. Our own script then continued each level linearly across its cell of that mesh, found the chemical potential at 300 K, and averaged the number of open channels over the electrons' energies. The bulk's values are calculated likewise, along the same direction. The nominal diameter and cross-section are those of a cylinder that holds the conductor's atoms at the bulk's mean volume for an atom. The excess energy is at 0 K, over as much of the bulk crystal as its atoms make, with the rest as Al metal. That is a lower bound, as the conductor may form a richer compound before it can stand beside that element. 1 fΩ m² is 10⁻¹⁵ Ω m², and one quantum is 77.5 µS.", "structure_found_by": "Of the round cuts of about this diameter through the crystal, we took the one that breaks the fewest bonds for its girth and keeps near the formula, by a count of bonds and not by DFT. It keeps r²SCAN's bulk lattice along its axis, in the shortest repeat. PBEsol relaxed all its atoms, both as cut and from a shaken start with no symmetry. The shaken one ended no lower, to within 4 meV, so r²SCAN then relaxed the other. Longer repeats and other packings weren't searched, so it needn't be the lowest form, and a real wire might reconstruct or break up. r²SCAN's relaxation has 0.1 eV of smearing, and k-points that span 80 Å or more. With those it also tried a start with parallel moments. The cell is 0.057 eV lower with moments, so it was relaxed again with them, and the other methods start from those. Each method's final run also started from larger moments, whose state is taken, with no further relaxation, if it's over 3 meV lower. r²SCAN was also searched again with its final run's settings, from parallel and mixed moments, and the lowest settled state is taken if it's over 3 meV lower, in that method alone and with no further relaxation. Another magnetic order may be lower still.", "tests": "Our sums gave free electrons' exact conductance within 1% in one, two and three dimensions, but they can miscount at a node or a small gap, usually upwards, unless the mesh there is very fine. Several metals' bulk conductances are within about 1% of those that a second code, our DFT code, gave by another method, and CoSi's and CuAl2's within 3%. A finer mesh moved most tested bulks' by at most about 1%. In six wires, of Cu, Ru, Mo, NiAl, CoSi and NbAs, a cutoff of 600 eV, 5 Å more vacuum or denser k-points in the self-consistent run moved r²SCAN's conductance by at most 1.3%, its excess energy by 0.2% and its work function by 0.09 eV (2%). Two other settings matter more. ", "lab_check": "The conductance hasn't been checked against measurements. The work functions missed our check, on 24 clean faces of ten elements, in films of 1.5 nm or more, against Derry, Kern and Worth's recommended values (as arXiv:1902.07811 quotes them). On average r²SCAN's were 0.28 eV (5.9%) off, PBEsol's 0.20 eV (4.2%) and RPBE's 0.41 eV (8.7%), mostly too low, where our mark was 5%. Their changes between faces were 38 to 43% off, against a mark of 35%, though about 89% had the right sign.", "doubts": ["Some of these results are doubtful; see the notes after them."], "results": {"r²SCAN": {"ballistic_conductance_along": {"[100]": {"in_quanta_of_2e2_over_h": 2.5, "per_area_of_the_cross_section_per_fOhm_m2": 1.13, "the_bulk's_per_fOhm_m2": 0.379, "over_the_bulk's": 2.99, "quanta_with_the_chemical_potential_shifted_by_eV": {"-0.2": 2.34, "-0.1": 2.5, "+0.1": 2.5, "+0.2": 2.47}, "percent_in_the_up_spin": 60, "conductivity_over_the_bulk's_if_all_states_had_one_lifetime": 3.32}}, "density_of_states_at_the_chemical_potential_per_eV_and_atom_of_the_conductor": 0.726, "the_bulk's_density_of_states": 0.358, "work_function_eV": 3.45, "excess_energy_eV_per_atom": 1.688, "excess_energy_per_nominal_surface_J_m2": 1.64, "moments_in_the_atoms'_spheres_muB": {"least": 0.01, "most": 0.34, "sum": 0.36}}, "PBEsol": {"lengths_scaled_by": 0.992, "ballistic_conductance_along": {"[100]": {"in_quanta_of_2e2_over_h": 2.63, "per_area_of_the_cross_section_per_fOhm_m2": 1.21, "the_bulk's_per_fOhm_m2": 0.372, "over_the_bulk's": 3.26, "quanta_with_the_chemical_potential_shifted_by_eV": {"-0.2": 2.2, "-0.1": 2.9, "+0.1": 2.58, "+0.2": 3.28}, "percent_in_the_up_spin": 62, "conductivity_over_the_bulk's_if_all_states_had_one_lifetime": 3.36}}, "density_of_states_at_the_chemical_potential_per_eV_and_atom_of_the_conductor": 1.21, "the_bulk's_density_of_states": 0.38, "work_function_eV": 3.4, "excess_energy_eV_per_atom": 1.702, "excess_energy_per_nominal_surface_J_m2": 1.68, "moments_in_the_atoms'_spheres_muB": {"least": 0.02, "most": 0.22, "sum": 0.26}}, "RPBE": {"lengths_scaled_by": 1.011, "ballistic_conductance_along": {"[100]": {"in_quanta_of_2e2_over_h": 2.52, "per_area_of_the_cross_section_per_fOhm_m2": 1.12, "the_bulk's_per_fOhm_m2": 0.379, "over_the_bulk's": 2.95, "quanta_with_the_chemical_potential_shifted_by_eV": {"-0.2": 2.21, "-0.1": 2.78, "+0.1": 2.51, "+0.2": 2.84}, "percent_in_the_up_spin": 60, "conductivity_over_the_bulk's_if_all_states_had_one_lifetime": 2.97}}, "density_of_states_at_the_chemical_potential_per_eV_and_atom_of_the_conductor": 0.996, "the_bulk's_density_of_states": 0.407, "work_function_eV": 3.37, "excess_energy_eV_per_atom": 1.456, "excess_energy_per_nominal_surface_J_m2": 1.39, "moments_in_the_atoms'_spheres_muB": {"least": 0.02, "most": 0.22, "sum": 0.26}}}, "agreement_on_the_conductance_per_area": {"[100]": {"range_across_methods_as_percent_of_their_mean": 8, "it_is": "above the bulk's in every method"}}, "inside_the_wire": {"about": "In r²SCAN. The shares of the conductance along [100] weigh each state by its projections on the atoms' spheres, which favour d orbitals.", "a_bond_joins_atoms_of_the_ideal_cut_within_A": 3.51, "percent_of_the_bulk's_bonds_lost": 62, "mean_change_in_a_bond's_length_percent": -5.3, "widest_distance_across_between_nuclei_A": 2.8, "percent_of_atoms_that_lost_a_bond": 100, "percent_of_the_conductance_on_those": 100}, "structure_in_r²SCAN": {"repeat_A": [[3.3735, 0.0, 0.0]], "currents'_directions": {"[100]": [1.0, 0.0, 0.0]}, "atoms_A": [["Sc", 1.687, 4.76, 6.322], ["Al", 0.0, 3.095, 4.938], ["Al", 0.0, 3.095, 7.706]], "their_moments_muB": [0.33, 0.01, 0.01]}, "notes_on_the_results": {"doubts": ["The density hadn't fully settled in the relaxation's last step, so the structure and the moments that are listed with it are less sure.", "It has moments in r²SCAN, unlike the bulk in these runs. r²SCAN tends to overestimate a metal's moments, so they may be too large or spurious."]}, "run_times": ["r²SCAN relaxation of a bulk crystal, in VASP, 4 runs (1 to 2 atoms): 12 to 28 s each on 16 vCPUs (AMD EPYC, Intel Xeon).", "r²SCAN bands of a bulk crystal, in VASP (2 atoms): 175 s on 16 vCPUs (Intel Xeon).", "PBEsol relaxation of a bulk crystal, in VASP, 4 runs (1 to 2 atoms): 6 to 12 s each on 16 vCPUs (AMD EPYC, Intel Xeon).", "PBEsol bands of a bulk crystal, in VASP (2 atoms): 83 s on 16 vCPUs (AMD EPYC).", "RPBE relaxation of a bulk crystal, in VASP, 4 runs (1 to 2 atoms): 6 to 14 s each on 16 vCPUs (AMD EPYC, Intel Xeon).", "RPBE bands of a bulk crystal, in VASP (2 atoms): 83 s on 16 vCPUs (Intel Xeon).", "PBEsol relaxation of a wire, in VASP, 2 runs (3 atoms): 30 to 46 s each on 16 vCPUs (AMD EPYC, Intel Xeon).", "r²SCAN relaxation of a wire, in VASP, 2 runs (3 atoms): 97 to 214 s each on 16 vCPUs (AMD EPYC, Intel Xeon).", "r²SCAN single point of a wire, in VASP, 3 runs (3 atoms): 86 to 143 s each on 16 vCPUs (AMD EPYC, Intel Xeon).", "r²SCAN bands of a wire, in VASP (3 atoms): 742 s on 16 vCPUs (AMD EPYC).", "r²SCAN single point of a bulk crystal, in VASP, 2 runs (1 to 2 atoms): 20 to 26 s each on 16 vCPUs (AMD EPYC).", "PBEsol bands of a wire, in VASP (3 atoms): 153 s on 16 vCPUs (Intel Xeon).", "PBEsol single point of a wire, in VASP (3 atoms): 41 s on 16 vCPUs (Intel Xeon).", "PBEsol single point of a bulk crystal, in VASP, 2 runs (1 to 2 atoms): 5 to 15 s each on 16 vCPUs (AMD EPYC).", "RPBE bands of a wire, in VASP (3 atoms): 272 s on 16 vCPUs (Intel Xeon).", "RPBE single point of a wire, in VASP (3 atoms): 31 s on 16 vCPUs (AMD EPYC).", "RPBE single point of a bulk crystal, in VASP, 2 runs (1 to 2 atoms): 12 to 37 s each on 16 vCPUs (AMD EPYC)."]}